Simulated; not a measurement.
{"formula": "Ca3Si3O8(OH)2", "space_group": "P-1", "property": "refractive index and optical absorption", "method": {"name": "r²SCAN by independent particles, moved to HSE06's gap, without excitons, local fields, phonons or spin–orbit coupling", "program": "dft", "known_error": "In our tests on 54 crystals with direct gaps over 1.2 eV, it missed the refractive index measured below the gap by 3% on average, while Abbe numbers were about a quarter too high, and absorption near the edge was often only half the measured."}, "notes": ["The onsets share the error of HSE06's gap. In our tests on 19 crystals other than halides to which it gave over 6 eV, HSE06 missed the measured gap, mostly an edge of absorption, by 0.65 eV on average, and was usually too narrow.", "The remaining notes are on the crystal's structure and ground state.", "The gap in r²SCAN is typically 20 to 30% too narrow, by our tests."], "values": {"refractive_index_at_long_wavelengths": 1.63, "electronic_permittivity": 2.66, "refractive_index_at_589_nm": 1.64, "refractive_index_at_589_nm_by_polarisation": {"at 12° from b": 1.63, "at 53° from c": 1.65, "at 37° from a": 1.65}, "birefringence_at_long_wavelengths": 0.02, "birefringence_at_589_nm": 0.021, "abbe_number": 71, "onset_of_direct_absorption_at_1_per_μm_eV": 7.34, "onset_above_band_gap_eV": 0.71, "onset_of_direct_absorption_at_10_per_μm_eV": 8.25, "direct_absorption_at_589_nm_per_μm": 0, "efficiency_of_an_ideal_solar_cell_0.5_μm_thick_by_direct_absorption_percent": 0.0}, "measured": ["Measured: refractive index 1.64 (rosenhahnite, at 589 nm, triclinic)."], "structure": {"cell": {"a": 6.805, "b": 6.953, "c": 9.473, "alpha": 95.74, "beta": 108.68, "gamma": 95}, "sites": [["Ca", "2i", 0.1825, 0.2792, 0.3446], ["Ca", "2i", 0.2427, 0.096, 0.6801], ["Ca", "2i", 0.2676, 0.847, 0.0082], ["H", "2i", 0.0211, 0.4006, 0.6538], ["H", "2i", 0.0862, 0.4694, 0.8796], ["Si", "2i", 0.2705, 0.8023, 0.3759], ["Si", "2i", 0.2762, 0.304, 0.0489], ["Si", "2i", 0.3289, 0.6239, 0.661], ["O", "2i", 0.089, 0.1919, 0.0884], ["O", "2i", 0.0899, 0.6079, 0.2947], ["O", "2i", 0.1477, 0.9748, 0.4193], ["O", "2i", 0.1972, 0.7697, 0.7254], ["O", "2i", 0.2061, 0.4079, 0.5926], ["O", "2i", 0.2118, 0.5008, 0.9693], ["O", "2i", 0.3661, 0.1594, 0.9481], ["O", "2i", 0.4015, 0.8559, 0.2706], ["O", "2i", 0.4136, 0.7212, 0.5323], ["O", "2i", 0.4466, 0.3949, 0.2136]], "relaxed_in": "r²SCAN", "starting_structure": "a measured one from the Crystallography Open Database"}, "ground_state": {"method": "r²SCAN", "program": "dft", "energy_above_hull_meV_per_atom": 0, "magnetic_order": "none"}, "notes_on_the_results": {"notes": ["Every transition is moved up by 1.10 eV, which makes the least direct gap 6.76 eV, as in HSE06. The band gap in HSE06 is 6.63 eV, and without phonons nothing is absorbed between the two.", "The transition across r²SCAN's least direct gap, at Γ, is weak: its Kane energy 2|p|²/m is 0.26 eV, as a mean over polarisations. The first transition at that point whose mean Kane energy is 1 eV or more lies 0.85 eV higher.", "Direct absorption that is under 1 per μm, but can still matter in a thick piece, begins at the least direct gap of 6.76 eV.", "Some polarisation reaches 1 per μm at 7.11 eV, and at 7.60 eV all of them do, a spread of 0.48 eV. The first polarisation lies at 42° from b and the last at 44° from a, 82° apart.", "Up to 14 eV, the mean ε₂, smoothed, has peaks of 3.0 at 10.1 eV and 3.3 at 11.8 eV."]}, "run_times": {"this_property": ["HSE06 single point with band energies (36 atoms, 12 k-points, bands at 6 k-points): 32 s on 16 vCPUs (AMD EPYC).", "r²SCAN single point with independent-particle optics, 2 runs (36 atoms, 48 k-points): 22 s (1 k-point for the optics, 98 empty bands) and 7.9 min (132 empty bands) on 16 vCPUs (AMD EPYC).", "Together these used 2.3 vCPU-hours."]}}